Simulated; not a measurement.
{"formula": "FeCoGe4", "space_group": "Cmmm", "property": "magnetic ground state among collinear orders", "method": {"name": "r²SCAN", "program": "dft", "known_error": "On metals of V to Ni other than oxides and halides in our tests, it told rightly whether a magnet has a net moment or is an antiferromagnet in 82 of 96, made strong magnets' net moments 14% too large on average, and gave moments to 13 of 22 that have no magnetic order. Its competing phases and elements may have used one too. Put on one zero, their energies agreed within 0.13 meV per atom in nine of ten, but about one magnetic run in fifty ended in another state."}, "notes": ["The moments are spins alone, and a site's is that within a sphere whose radius is about 0.4 of its atom's shortest bond.", "A label such as Ge2 counts that element's sites, in the structure's order.", "The polarisation is averaged over about 0.1 eV.", "Moments that are too large can reverse the polarisation's sign, as they do in iron.", "r²SCAN puts the magnetic metals Cr, Fe and Co too low in energy beside many of their compounds, so one that has been made can seem unstable, most of all where that element is among its competing phases.", "In our tests r²SCAN made most magnetic metals' net moments too large, a few by over half. A weak moment can be several times too large, and even a large one may not be real."], "caution": "Some of these results are doubtful; see the notes after them.", "values": {"magnetic_order": "ferromagnetic", "kind_of_order_is_decided_in_this_method": true, "net_moment_μB_per_formula_unit": 1.0, "magnetisation_T": 0.12, "site_moments_μB": {"Fe": 0.82, "Co": 0.55, "Ge2": -0.04}, "spin_polarisation_at_fermi_level_percent": 98, "list_of_orders": [{"order": "parallel spins", "energy_meV_per_magnetic_atom": 0}, {"order": "spins opposed in none of the Fe–Fe pairs at 3.01 Å, 1/4 of the Co–Fe pairs at 4.33 Å and half of the Fe–Fe pairs at 5.75 Å", "energy_meV_per_magnetic_atom": 6.9}, {"order": "spins opposed in none of the Fe–Fe pairs at 3.01 Å, half of the Co–Fe pairs at 4.33 Å and none of the Fe–Fe pairs at 5.75 Å", "energy_meV_per_magnetic_atom": 8.2}, {"order": "Co opposed to Fe (spins opposed in none of the Fe–Fe pairs at 3.01 Å, all of the Co–Fe pairs at 4.33 Å and none of the Fe–Fe pairs at 5.75 Å)", "energy_meV_per_magnetic_atom": 17.8}, {"order": "spins opposed in all of the Fe–Fe pairs at 3.01 Å and none at 5.75 Å (1.0 μB on Fe and no moment on Co)", "energy_meV_per_magnetic_atom": 38}]}, "structure": {"cell": {"a": 8.13, "b": 8.111, "c": 3.019}, "sites": [["Fe", "2a", 0, 0, 0], ["Co", "2c", 0.5, 0, 0.5], ["Ge", "4g", 0.2818, 0, 0], ["Ge", "4j", 0, 0.2167, 0.5]], "relaxed_in": "r²SCAN", "starting_structure": "a calculated one from the Alexandria database"}, "ground_state": {"method": "r²SCAN", "program": "dft", "energy_above_hull_meV_per_atom": 191}, "notes_on_the_results": {"notes": ["By their coarse meshes of k-points, the list's energies can be several meV off.", "This is the lowest state found from 18 collinear starts. The list's distances and energies, per Fe or Co atom, are from rougher runs with fewer k-points, on the structure relaxed from parallel spins. With the two compared states relaxed and with the full k-points, the best other state of short period (spins opposed in all of the Fe–Fe pairs at 3.01 Å, half of Co–Fe at 4.33 Å and none of Fe–Fe at 5.75 Å) lies 11.5 meV per Fe or Co atom higher. An order that turns over less often, as with two layers up and two down, lies closer to parallel spins, at +6.9 meV per Fe or Co atom in the rougher runs, but isn't counted as the best other state. The list leaves out further states, from +14.4 up.", "The minority spin has a gap of 0.45 eV, with the Fermi level within 0.05 eV of its lower edge."]}}